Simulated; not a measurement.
{"formula": "HgP2", "space_group": "Pna2_1", "property": "surface energy and band edges", "of": {"face": "(0 1 0)", "termination": "P, with Hg at 0.65 Å beneath it as cut"}, "method": {"name": "r²SCAN on a slab, with HSE06 for the band edges that are marked so", "program": "dft", "known_error": "In our tests on ten faces, ionisation energies were on average 0.4 eV off in HSE06 and 0.8 in r²SCAN, and up to 1.1 and 1.7 too low (MgO), and seven faces' affinities 0.3 and 0.4 eV off on average, and up to 0.9 and 1.2; the surface energy is untested."}, "notes": ["The band edges are the crystal's own, and leave out the face's states in the gap.", "The cut breaks 11.8 Hg–P (2.56 to 2.67 Å) bonds per nm², for the two new faces together.", "The slab is bare and stoichiometric. A learned potential (PET-OMat) chose its cut and starting positions, from which r²SCAN relaxed it, with its middle held. A reconstruction may have been missed.", "The values leave out spin–orbit coupling.", "The remaining notes are on the crystal's structure and ground state.", "The gap in r²SCAN is typically 20 to 30% too narrow, by our tests."], "caution": "Some of these results are doubtful; see the notes after them.", "values": {"surface_energy_J_per_m2": 0.68, "ionisation_energy_eV": 5.16, "electron_affinity_eV": 3.71, "ionisation_energy_hse06_eV": 5.32, "electron_affinity_hse06_eV": 3.4, "gap_at_face_eV": 0.3, "filled_surface_states_above_valence_top_eV": 0.17, "empty_surface_states_below_conduction_bottom_eV": 0.98, "tensile_surface_stress_averaged_over_directions_N_per_m": -0.2, "outer_atoms_move_out_from_slab_middle_A": {"P": -0.57}}, "structure": {"cell": {"a": 9.863, "b": 5.447, "c": 5.154}, "sites": [["Hg", "4a", 0.1582, 0.1092, 0], ["P", "4a", 0.0082, 0.7289, 0.1547], ["P", "4a", 0.1195, 0.437, 0.3492]], "relaxed_in": "r²SCAN", "starting_structure": "a calculated one from the Open Quantum Materials Database", "slab": {"atoms": 36, "thickness_A": 16.3, "surface_cell": {"a": 5.15, "b": 9.86, "gamma": 90.0}}}, "ground_state": {"method": "r²SCAN", "program": "dft", "energy_above_hull_meV_per_atom": 0, "magnetic_order": "none"}, "notes_on_the_results": {"notes": ["Relaxing moves Hg atoms by up to 1.9 Å, so the values are of a face that has rearranged, and may no longer end as it was cut.", "Another cut of this face gives 0.63 J/m², as the mean of its two sides."]}, "run_times": {"this_property": ["The learned potential PET-OMat, first guess at the structure, which DFT may not use (12 atoms): 8 s on 4 vCPUs (AMD EPYC).", "The learned potential PET-OMat, screening and relaxations of candidate slabs, 3 runs (at most 128 atoms): from 41 s (1 face) to 5.2 min (13 faces) on 16 vCPUs, summing to 6.8 min.", "r²SCAN relaxation in a fixed cell, 9 runs (cell with vacuum): from 20 s (24 atoms, 12 k-points, 6 steps) to 2.2 min (36 atoms, 28 k-points, 7 steps) on 16 vCPUs (AMD EPYC), summing to 8.2 min.", "r²SCAN single point, 11 runs: from 17 s (24 atoms, 18 k-points, cell with vacuum) to 2.0 min (36 atoms, 66 k-points, cell with vacuum) on 16 vCPUs (AMD EPYC), summing to 8.8 min.", "r²SCAN single point, 8 runs: from 7 s (12 atoms, 60 k-points) to 94 s (36 atoms, 6 k-points, cell with vacuum) on 4 vCPUs, summing to 3.6 min.", "r²SCAN single point with band energies, 3 runs (cell with vacuum): from 76 s (36 atoms, 16 k-points, bands at 38 k-points) to 86 s (60 atoms, 8 k-points, bands at 18 k-points) on 16 vCPUs (AMD EPYC), summing to 4.1 min.", "r²SCAN single point with band energies, 2 runs (12 atoms, bands at 1 k-point): 8 s (32 k-points) and 10 s (64 k-points) on 4 vCPUs (AMD EPYC).", "HSE06 single point with band energies (12 atoms, 64 k-points, bands at 4 k-points): 42 s on 16 vCPUs (AMD EPYC).", "HSE06 single point, 4 runs (cell with vacuum): from 3.6 min (24 atoms, 9 k-points) to 13 min (36 atoms, 6 k-points) on 16 vCPUs (AMD EPYC), summing to 32 min.", "Together these used 16 vCPU-hours.", "These runs were for 4 cuts of its faces together."]}}